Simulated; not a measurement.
{"formula": "V6GaAl2", "space_group": "P-1", "property": "Bader charges", "method": {"name": "r²SCAN, with Bader's analysis of the density", "program": "our DFT code", "known_error": "In our tests on over 100 crystals, our DFT code's and VASP's mean charges of an element differed by 0.01 e in the median, and by about 0.3 e at most, in perchlorates, where our DFT code's match a calculation with all the electrons."}, "notes": ["Sites are numbered by element in the order of the structure's list, and are given only where an element's atoms differ by 0.05 e or more.", "A Bader charge is not an oxidation state: in a salt it's usually smaller, and in an alloy it also counts how the atoms share the space.", "Our own script averages the atoms' charges, and gives any maximum of the density on a bond between two like atoms of a non-metal or metalloid to those atoms.", "Electrons between the atoms, as in an electride, count as an atom's unless the density has a maximum there."], "caution": "The crystal's structure or ground state is in some doubt; see the notes after the results.", "values": {"mean_charges_e": {"V": 0.21, "Ga": -0.94, "Al": -0.15}, "charges_of_unlike_sites_e": {"V1": 0.12, "V2": 0.26, "V3": 0.24}, "mean_basin_volumes_Å3": {"V": 13.0, "Ga": 17.6, "Al": 14.5}}, "structure": {"cell": {"a": 2.606, "b": 6.756, "c": 7.335, "alpha": 98.65, "beta": 92.6, "gamma": 101.12}, "sites": [["V", "2i", 0.058, 0.3176, 0.5575], ["V", "2i", 0.2095, 0.6747, 0.1097], ["V", "2i", 0.3411, 0.9971, 0.6669], ["Ga", "1a", 0, 0, 0], ["Al", "2i", 0.41, 0.3544, 0.2327]], "relaxed_in": "r²SCAN", "starting_structure": "a calculated one from the Alexandria database"}, "ground_state": {"method": "r²SCAN", "program": "our DFT code", "energy_above_hull_meV_per_atom": 97, "magnetic_order": "antiferromagnetic", "kind_of_order_is_decided_in_this_method": false}, "notes_on_the_results": {"notes": ["The remaining notes are on the crystal's structure and ground state.", "The magnetic order is undecided, since the lowest states are too close to rank with confidence. DFT often gives a metal weak moments that the real one lacks, so this one's may not be real."]}, "run_times": {"this_property": ["Our DFT code, r²SCAN single point with Bader charges (18 atoms, 420 k-points, spin-polarised): 2.8 min on 16 vCPUs (AMD EPYC)."]}}